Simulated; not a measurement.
{"formula": "KCuPd2F8", "space_group": "P-1", "property": "refractive index and optical absorption", "method": {"name": "r²SCAN by independent particles, moved to HSE06's gap, without excitons, local fields, phonons or spin–orbit coupling", "program": "dft", "known_error": "We have no test on magnets, and in our tests on 54 other crystals with direct gaps over 1.2 eV, it missed the refractive index measured below the gap by 3% on average."}, "notes": ["The onsets share the error of HSE06's gap. In our tests on 44 magnetic insulators of 3d metals, HSE06 missed the measured gap, mostly an edge of absorption, by 0.7 eV on average, and was usually too wide.", "The remaining notes are on the crystal's structure and ground state.", "r²SCAN can choose the wrong magnetic order, or give one to a crystal that really has none."], "caution": "Some of these results are doubtful; see the notes after them.", "values": {"refractive_index_at_long_wavelengths": 1.98, "electronic_permittivity": 3.93, "refractive_index_at_589_nm": 1.79, "refractive_index_at_589_nm_by_polarisation": {"at 46° from a": 0.78, "at 41° from b": 1.91, "at 4° from c": 2.68}, "birefringence_at_long_wavelengths": 0.342, "birefringence_at_589_nm": 1.903, "abbe_number": null, "onset_of_direct_absorption_at_1_per_μm_eV": 1.96, "onset_above_band_gap_eV": 0.03, "onset_of_direct_absorption_at_10_per_μm_eV": 1.97, "direct_absorption_at_589_nm_per_μm": 14, "efficiency_of_an_ideal_solar_cell_0.5_μm_thick_by_direct_absorption_percent": 19.2}, "structure": {"cell": {"a": 4.971, "b": 5.208, "c": 6.813, "alpha": 83.76, "beta": 90.52, "gamma": 84.35}, "sites": [["K", "1a", 0, 0, 0], ["Cu", "1b", 0, 0, 0.5], ["Pd", "2i", 0.4662, 0.4583, 0.2974], ["F", "2i", 0.1482, 0.7005, 0.3123], ["F", "2i", 0.1948, 0.7781, 0.7109], ["F", "2i", 0.3049, 0.1887, 0.4707], ["F", "2i", 0.3954, 0.2972, 0.8996]], "relaxed_in": "r²SCAN", "starting_structure": "a calculated one from the Alexandria database"}, "ground_state": {"method": "r²SCAN", "program": "dft", "energy_above_hull_meV_per_atom": 89, "magnetic_order": "antiferromagnetic"}, "notes_on_the_results": {"notes": ["Every transition is moved up by 1.58 eV, which makes the least direct gap 1.96 eV, as in HSE06. The band gap in HSE06 is 1.93 eV, and without phonons nothing is absorbed between the two.", "The transition across r²SCAN's least direct gap is weak: its Kane energy 2|p|²/m is 0.04 eV, as a mean over polarisations. No transition at that point up to 3.0 eV higher has a mean Kane energy of 1 eV. But absorption is strong just above that gap, so the transition across the least direct gap doesn't describe the edge.", "Some polarisation reaches 1 per μm at 1.96 eV, but from 2.28 to 2.46 eV none does, and only at 2.56 eV do they all. The first polarisation lies at 47° from b and the last at 38° from b, 10° apart. In between, the strongest absorption falls back to 0.01 per μm, at 2.42 eV.", "Up to 9 eV, the mean ε₂, smoothed by 0.1 eV, has 5 peaks, of which the lowest in energy and the most prominent are 2.5 at 2.0 eV, 5.7 at 2.7 eV, 3.5 at 3.2 eV and 2.7 at 7.8 eV.", "Light of 589 nm lies above the direct gap, so the index there is the real part of a complex one, which we haven't tested and which can change fast with the wavelength. The mean index rises by 0.4673 from 656 to 486 nm, for an Abbe number of 1.7, which doesn't count, since the crystal absorbs at or near those wavelengths.", "The mean indices, the absorption, its onsets and the efficiency are from n and k averaged over the three principal polarisations, whose permittivities are the eigenvalues of the complex tensor. The electronic permittivity is the mean of those eigenvalues in the static limit, and so needn't be the mean index squared. At 589 nm the three polarisations have indices of 0.78, 1.91 and 2.68, and coefficients 4πk/λ of 40, 0.40 and 0.57 per μm. The onsets that are given for single polarisations are for linear ones, which needn't be these. Where the polarisations differ much, a real film or powder can be far from their mean, depending on its grains' size and orientation. Strong transitions at lower photon energies push at least one polarisation's ε₁ near or below zero there. Local fields and those transitions' lifetimes would move and weaken that resonance, so the values at this wavelength are only rough.", "Sunlight (AM1.5G) offers 16.2 mA/cm² above the band gap of 1.93 eV, of which a film 500 nm thick on a mirror, with no reflection at its front, absorbs 12.9. With only the radiative loss of a perfect absorber with that gap, a film's efficiency would be 19.2%. That is as uncertain as the absorption near the edge.", "The shift exceeds the gap that it corrects, so the strength of the absorption near the edge is uncertain. Where that absorption is strong, the index is uncertain too, even at long wavelengths. In a magnet one shift for all transitions is crude, and those within an ion's own shell, which colour many such crystals, are missing.", "The remaining notes are on the crystal's structure and ground state.", "Without a U, the gap in r²SCAN of a compound with moments on an open d shell can be several times too narrow."]}, "run_times": {"this_property": ["HSE06 single point with band energies (24 atoms, 3×3×3 k-mesh, bands at 9 k-points, spin-polarised): 1.9 min on 16 vCPUs (Intel Xeon).", "r²SCAN single point with independent-particle optics (24 atoms, 270 k-points, 135-point k-mesh for the optics, 214 bands, k·p interpolation between the k-points, spin-polarised): 5.5 min on 16 vCPUs (Intel Xeon).", "r²SCAN single point with independent-particle optics (24 atoms, 270 k-points, 1 k-point for the optics, 48 empty bands, spin-polarised): 2.0 min on 16 vCPUs (Intel Xeon).", "Together these used 2.5 vCPU-hours."]}}